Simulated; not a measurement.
{"formula": "Tm2MgGe2", "space_group": "P4/mbm", "property": "electric field gradients and quadrupole couplings", "method": {"name": "r²SCAN", "program": "our DFT code", "known_error": "In our tests on 74 crystals, 83 quadrupole couplings of various elements lay typically 10% from the measured ones, and within 25% four times in five, though small ones can be far off."}, "notes": ["The gradients are for atoms at rest. Vzz is the tensor's principal value of largest size. A coupling is the size of eQVzz/h, for the isotope's tabulated quadrupole moment Q (Stone, IAEA, INDC(NDS)-0833, 2021).", "In our tests on five metals of lanthanides with 4f in the core, each relaxed in both codes, our DFT code's and VASP's gradients at atoms other than the lanthanide and Pt differed by up to a quarter, and small ones and their asymmetries by more.", "Any hyperfine field from the 4f moments of Tm is left out.", "The remaining notes are on the crystal's structure and ground state.", "Tm is calculated as trivalent, with its 4f electrons held in the core, so their moment and levels are left out. Its PAW file is pslibrary's, regenerated with an added f projector that was set by agreement with VASP."], "caution": "Some of these results are doubtful; see the notes after them.", "structure": {"cell": {"a": 7.152, "c": 4.169}, "sites": [["Tm", "4g", 0.1774, 0.6774, 0], ["Mg", "2b", 0, 0, 0.5], ["Ge", "4h", 0.376, 0.876, 0.5]], "relaxed_in": "r²SCAN", "starting_structure": "a calculated one from the Materials Project"}, "values": {"sites": {"Tm": {"Vzz_1e21_V_per_m2": null}, "Mg": {"Vzz_1e21_V_per_m2": -0.33, "asymmetry": 0.0, "Vzz_axis": "along c", "isotope": "25Mg", "quadrupole_coupling_size_MHz": 1.6, "highest_NQR_line_MHz": 0.481}, "Ge": {"Vzz_1e21_V_per_m2": 9.85, "asymmetry": 0.76, "isotope": "73Ge", "quadrupole_coupling_size_MHz": 46.7, "highest_NQR_line_MHz": 7.41}}}, "ground_state": {"method": "r²SCAN", "program": "our DFT code", "energy_above_hull_meV_per_atom": 0, "magnetic_order_without_4f_moments": "none"}, "notes_on_the_results": {"notes": ["In 10²¹ V/m², Vzz comes out as +6.36 (asymmetry 0.91) at Tm. That isn't given as a value, since the 4f electrons are frozen as a round shell, which leaves out their own gradient.", "At Ge, a coarser mesh of k-points may change the gradient by up to a quarter, or by 0.04 × 10²¹ V/m² where it is small.", "Where the asymmetry is near 1, Vzz's sign and axis say little."]}, "run_times": {"this_property": ["Our DFT code, r²SCAN single point with electric field gradients (10 atoms, 1,792 k-points): 16 s on 16 vCPUs (AMD EPYC).", "Our DFT code, r²SCAN single point with electric field gradients (10 atoms, 882 k-points): 44 s on 4 vCPUs (AMD EPYC).", "Together these used 7.2 vCPU-minutes."]}}